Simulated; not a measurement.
{"formula": "Sc12Co5Zn", "space_group": "Immm", "property": "Bader charges", "method": {"name": "r²SCAN, with Bader's analysis of the density", "program": "our DFT code", "known_error": "In our tests on over 100 crystals, our DFT code's and VASP's mean charges of an element differed by 0.01 e in the median, and by about 0.3 e at most, in perchlorates, where our DFT code's match a calculation with all the electrons."}, "notes": ["Sites are numbered by element in the order of the structure's list, and are given only where an element's atoms differ by 0.05 e or more.", "A Bader charge is not an oxidation state: in a salt it's usually smaller, and in an alloy it also counts how the atoms share the space.", "Our own script averages the atoms' charges, and gives any maximum of the density on a bond between two like atoms of a non-metal or metalloid to those atoms.", "Electrons between the atoms, as in an electride, count as an atom's unless the density has a maximum there.", "The remaining notes are on the crystal's structure and ground state.", "r²SCAN puts the magnetic metals Cr, Fe and Co too low in energy beside many of their compounds, so one that has been made can seem unstable, most of all where that element is among its competing phases.", "r²SCAN can give a metal moments that are too large, or that the real one lacks, and can choose the wrong order."], "values": {"mean_charges_e": {"Sc": 1.16, "Co": -2.31, "Zn": -2.38}, "charges_of_unlike_sites_e": {"Sc1": 1.21, "Sc2": 1.02, "Sc3": 1.26, "Co1": -2.47, "Co2": -2.39, "Co3": -2.15}, "mean_basin_volumes_Å3": {"Sc": 14.5, "Co": 26.7, "Zn": 35.2}}, "structure": {"cell": {"a": 8.689, "b": 8.613, "c": 9.148}, "sites": [["Sc", "8l", 0, 0.3074, 0.3249], ["Sc", "8m", 0.1905, 0, 0.2334], ["Sc", "8n", 0.1795, 0.2748, 0], ["Co", "2a", 0, 0, 0], ["Co", "4e", 0.3432, 0, 0], ["Co", "4j", 0.5, 0, 0.3806], ["Zn", "2c", 0.5, 0.5, 0]], "relaxed_in": "r²SCAN", "starting_structure": "a calculated one from the Alexandria database"}, "ground_state": {"method": "r²SCAN", "program": "our DFT code", "energy_above_hull_meV_per_atom": 31, "magnetic_order": "antiferromagnetic"}, "run_times": {"this_property": ["Our DFT code, r²SCAN single point with Bader charges (36 atoms, 128 k-points, spin-polarised): 4.9 min on 16 vCPUs (AMD EPYC)."]}}